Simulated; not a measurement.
{"formula": "C11H6ClMnO4S", "space_group": "P-1", "property": "relaxed structure and formation energy", "method": {"name": "r²SCAN+rVV10", "program": "dft", "known_error": "On molecular and organic crystals with hydrogen in our tests, none with a Hubbard U, it put 14 formation energies 0.1 eV per atom below their measured enthalpies, and made volumes 5% too small, on average. Its competing phases and elements may have used any of our builds. Put on one zero, their energies agreed within 0.13 meV per atom in nine of ten, but about one magnetic run in fifty ended in another state."}, "notes": ["DFT took every step of the relaxation. No distortion of lower symmetry was looked for, except any that an order of spins or orbitals brings, so the crystal may be unstable against one.", "The hull is built from a list of measured and predicted phases of these elements, in the same method. Most of those were relaxed by a learned potential and then loosely by DFT, which in a few left the potential's cell as it was.", "In our tests the cohesive energies of 22 transition metals missed by 0.4 eV per atom on average, and a compound carries its elements' errors in proportion.", "The formation energy leaves out zero-point energy, which matters with so much hydrogen.", "The cohesive energy is relative to free atoms, and not to free molecules.", "An organic compound can lie far above the hull and still keep, since its bonds change only over high barriers.", "The groups are judged by their atoms' distances, and leave out bonds to metals.", "A label such as H1 counts that element's sites, in the structure's order.", "Our list of phases has no other structure of this formula, so none was compared.", "In a crystal of molecules, the gap in r²SCAN+rVV10 was typically 35 to 45% narrower than by G₀W₀ in our tests."], "values": {"formation_energy_eV_per_atom": -0.337, "energy_above_hull_meV_per_atom": 314, "cohesive_energy_eV_per_atom": 5.26, "band_gap_eV": 2.78, "gap_is_direct": true, "least_direct_gap_eV": 2.78, "density_g_per_cm3": 1.82, "volume_Å3_per_atom": 12.33, "magnetic_order": "none", "covalent_groups_of_non_metals_per_formula_unit": {"C7H6ClS": 1, "CO": 4}, "dimensions_of_bonding": 0, "is_polar": false, "nearest_neighbours_Å": {"H–C": 1.08, "C–O": 1.14, "C–C": 1.39, "C–Cl": 1.74, "Mn–C": 1.79, "C–S": 1.84}, "neighbours": {"Mn": "4 C at 1.79 to 1.85 Å and 2 S at 2.39 and 2.40 Å [MnC₄S₂ octahedron, angles 82 to 95°]", "H1, H2, H3, H4, H5 and H6": "1 C at 1.08 to 1.09 Å", "C1": "2 H at 1.09 Å (108° apart), 1 C at 1.50 Å and 1 S at 1.84 Å (C–C–S 111°)", "C2, C7, C10 and C11": "1 O at 1.14 to 1.15 Å and 1 Mn at 1.79 to 1.85 Å (O–C–Mn 178 to 179°)", "C3, C5, C8 and C9": "1 H at 1.08 Å and 2 C at 1.39 to 1.40 Å (C–C–C 119 to 121°)", "C4": "3 C (1 at 1.39, 1 at 1.40 and 1 at 1.50 Å)", "C6": "2 C at 1.39 Å (121° apart) and 1 Cl at 1.74 Å", "O1, O2, O3 and O4": "1 C at 1.14 to 1.15 Å", "S": "1 C at 1.84 Å and 2 Mn at 2.39 and 2.40 Å", "Cl": "1 C at 1.74 Å"}, "shortest_distances_of_other_pairs_Å": {"Mn–Mn": 3.62}, "lowest_mixture_of_other_formulas": [{"formula": "C", "share_of_atoms": 0.444}, {"formula": "MnCl2·4H2O", "space_group": "P2_1/c", "share_of_atoms": 0.312, "formation_energy_eV_per_atom": -1.206, "structure_is_from": "the Materials Project"}, {"formula": "H2O", "space_group": "R-3", "share_of_atoms": 0.125, "formation_energy_eV_per_atom": -1.067, "structure_is_from": "the Materials Project"}, {"formula": "MnCO3", "space_group": "R-3c", "share_of_atoms": 0.069, "formation_energy_eV_per_atom": -1.782, "structure_is_from": "the Materials Project"}, {"formula": "S", "share_of_atoms": 0.028}, {"formula": "MnS2", "space_group": "P-3m1", "share_of_atoms": 0.021, "formation_energy_eV_per_atom": -0.8, "structure_is_by_analogy": true}], "energy_above_that_mixture_meV_per_atom": 314}, "measured": ["Measured at 133 K: a = 7.021 Å, b = 9.268 Å, c = 10.192 Å, α = 99.68°, β = 107.55° and γ = 93.42° (Mede et al., Dalton transactions, 2015; COD 7033434). The relaxed volume is 4.4% smaller. In the measured cell, the relaxed fractional coordinates put every atom but H within 0.09 Å of its measured place, and every H within 0.21 Å. A measured place of H is often rough, above all where it was found with X-rays, which hardly see H and put it too near the atom that it is bonded to.", "Measured: volume 12.90 Å³/atom (133 K, diffraction)."], "structure": {"cell": {"a": 6.853, "b": 9.144, "c": 10.106, "alpha": 99.23, "beta": 107.77, "gamma": 92.97}, "sites": [["Mn", "2i", 0.1831, 0.1653, 0.0597], ["H", "2i", 0.1263, 0.9289, 0.297], ["H", "2i", 0.1305, 0.0717, 0.7009], ["H", "2i", 0.1447, 0.5954, 0.4238], ["H", "2i", 0.2441, 0.8091, 0.6236], ["H", "2i", 0.3854, 0.0985, 0.4751], ["H", "2i", 0.4858, 0.3132, 0.6744], ["C", "2i", 0.0003, 0.9976, 0.2932], ["C", "2i", 0.0074, 0.7331, 0.0522], ["C", "2i", 0.0299, 0.6628, 0.447], ["C", "2i", 0.0633, 0.1293, 0.4115], ["C", "2i", 0.0842, 0.7829, 0.5585], ["C", "2i", 0.1759, 0.3704, 0.6357], ["C", "2i", 0.2478, 0.3206, 0.205], ["C", "2i", 0.2686, 0.1659, 0.4958], ["C", "2i", 0.3267, 0.2861, 0.6082], ["C", "2i", 0.3577, 0.0569, 0.17], ["C", "2i", 0.3789, 0.2304, 0.9925], ["O", "2i", 0.1202, 0.6674, 0.1216], ["O", "2i", 0.2962, 0.42, 0.2974], ["O", "2i", 0.4657, 0.9911, 0.2432], ["O", "2i", 0.5046, 0.2699, 0.9491], ["S", "2i", 0.0945, 0.9451, 0.8796], ["Cl", "2i", 0.2442, 0.5192, 0.777]], "relaxed_in": "r²SCAN+rVV10", "before_relaxation": {"source": "a measured one from the Crystallography Open Database", "space_group": "P-1", "cell": {"a": 7.021, "b": 9.268, "c": 10.192, "alpha": 99.68, "beta": 107.55, "gamma": 93.42}, "sites": [["Mn", "2i", 0.1786, 0.1631, 0.0592], ["H", "2i", 0.11, 0.94, 0.294], ["H", "2i", 0.111, 0.065, 0.703], ["H", "2i", 0.127, 0.604, 0.426], ["H", "2i", 0.213, 0.805, 0.614], ["H", "2i", 0.372, 0.109, 0.479], ["H", "2i", 0.462, 0.309, 0.664], ["C", "2i", 0.0012, 0.9984, 0.2913], ["C", "2i", 0.011, 0.7348, 0.0499], ["C", "2i", 0.0251, 0.6647, 0.448], ["C", "2i", 0.0644, 0.1292, 0.4105], ["C", "2i", 0.0794, 0.7841, 0.5595], ["C", "2i", 0.1753, 0.3683, 0.6335], ["C", "2i", 0.2438, 0.3208, 0.2056], ["C", "2i", 0.2637, 0.1654, 0.4947], ["C", "2i", 0.3215, 0.2855, 0.6066], ["C", "2i", 0.3572, 0.0583, 0.1679], ["C", "2i", 0.3724, 0.2315, 0.9917], ["O", "2i", 0.1221, 0.6699, 0.1148], ["O", "2i", 0.2904, 0.4204, 0.2958], ["O", "2i", 0.4674, 0.9962, 0.2378], ["O", "2i", 0.4948, 0.2722, 0.9499], ["S", "2i", 0.0905, 0.9461, 0.8795], ["Cl", "2i", 0.2429, 0.5174, 0.7745]]}}, "notes_on_the_results": {"notes": ["The strongest bonds, judged by their lengths, form separate Mn₂H₁₂C₂₂O₈S₂Cl₂ groups, and the shortest contact between those is H–O at 2.37 Å. Between atoms other than H it is O–O at 2.88 Å.", "Started from a learned potential's guess instead, DFT ends with 46 of the 48 atoms over 0.15 Å from the places that are given, by up to 1.12 Å for H, in a cell that is strained by up to 22%. That is 187 meV higher for all 48 atoms together, though on another k-mesh.", "The formation energy is relative to antiferromagnetic δ-Mn (lower in r²SCAN+rVV10 than its usual form), H₂ molecules, graphite, O₂ molecules, orthorhombic S₈ and Cl₂ molecules.", "No moments survive from a start with parallel spins.", "The band gap is direct, at the zone-boundary point k = (0.5, 0, 0). Here k is in the reciprocal axes of the conventional cell."]}, "run_times": {"relaxation_and_ground_state": ["The learned potential PET-OMat, first guess at the structure, which DFT may not use (48 atoms): 73 s on 4 vCPUs (AMD EPYC).", "r²SCAN+rVV10 single point, 2 runs (48 atoms, spin-polarised): 12 s (16 k-points) and 16 s (12 k-points) on 16 vCPUs.", "r²SCAN+rVV10 relaxation, 7 runs (48 atoms): from 8 s (18 k-points, 2 steps) to 54 s (12 k-points, 15 steps) on 16 vCPUs, summing to 2.9 min.", "r²SCAN+rVV10 single point with band energies, 2 runs (48 atoms, 16 k-points): 10 s (bands at 24 k-points) and 18 s (bands at 77 k-points) on 16 vCPUs (AMD EPYC).", "Together these used 66 vCPU-minutes."]}}